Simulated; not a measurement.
{"material": "amorphous Si₆₉Mg₃₁ oxynitride with 25% N", "nominal_atomic_percent": {"Mg": 12.39, "N": 15.01, "O": 45.03, "Si": 27.58}, "how_its_cells_were_made": "The learned potential PET-MAD-S 1.6 cooled 6 melts of about 100 atoms (starting temperature 3700 to 4400 K) at 82 to 96 K/ps, with its pressure corrected to DFT's, to 45% of their starting temperature, and then to 300 K in a few ps. VASP, in r²SCAN+rVV10 without spin, then relaxed each glass's atoms and volume at 0 K. Springs kept the hot anions from pairing. So fast a quench leaves more disorder than a real glass has, and the composition may really crystallise or unmix.", "cells": 6, "density": {"method": "The volume that VASP's r²SCAN+rVV10 gave after the learned potential's quench.", "known_error": "It was 4% from the measured density (root mean square) in 45 oxide glasses and dense films.", "g_per_cm3": 2.76}, "thermal_conductivity": {"method": "Calculated by the harmonic theory of Allen and Feldman, in r²SCAN+rVV10 without spin, by our plane-wave PAW DFT code. That relaxed each cell's atoms again at its volume, to 0.003 eV/Å, and found its force constants by perturbation theory, at 500 eV and Γ. They were interpolated to 4×4×4 wavevectors, with the long-ranged forces of the Born charges. A mode's diffusivity sums its couplings to the others by the heat flux, and we gave that sum's delta function a Gaussian's standard deviation of 1.4 to 1.6 meV, which is four spacings of the lower half of the modes. The modes have Bose–Einstein statistics, and the structure is frozen at every temperature. Anharmonicity, the long free paths of sound waves, any electrons' heat and a film's interfaces are left out.", "known_error": "It usually reads low, and it failed its check on films. For about 55 bulk oxide glasses at room temperature, it gave a median 0.8 of the measured value, and 0.65 to 1.1 for eight in ten. About a quarter of those were measured as diffusivities, which we multiplied by our own heat capacities. For 19 oxide and nitride films the median was 0.8 too, but that range was 0.5 to 1.6, and it predicted the changes between one laboratory's films no better than assuming none. In–Zn and In–Ga–Zn oxides read 0.45 to 0.75, and no oxide of Hf or Zr could be checked. Other temperatures are nearly unchecked, and the cold values can be much lower still, as Si₃N₄'s was at 100 K.", "numerical_tests": "In tests on three to fourteen oxide cells each, other k-points, a higher cutoff or HSE06 moved the value at 300 K by under 2%. Twice the atoms moved Al₂O₃'s by 2%, and SiO₂'s by −1 ± 8%. VASP's force constants, with our own sum, agreed within 3% in two cells.", "at_300_k_w_per_m_k": 1.13, "its_standard_error_over_the_cells": 0.02, "by_cell_at_300_k_w_per_m_k": {"1": 1.06, "2": 1.2, "3": 1.07, "4": 1.16, "5": 1.1, "6": 1.16}, "thermal_diffusivity_at_300_k_mm2_per_s": 0.531, "by_temperature_w_per_m_k": {"100 K": 0.5, "150 K": 0.743, "200 K": 0.915, "250 K": 1.04, "300 K": 1.13, "400 K": 1.25, "500 K": 1.32, "600 K": 1.36}}, "minimum_thermal_conductivity": {"method": "Cahill and Pohl's formula, for comparison, with the speeds of sound from Voigt's averages of VASP's r²SCAN+rVV10 elastic constants. For those a learned potential proposed how the ions follow a strain.", "known_error": "For about 75 oxides and nitrides, the value at 300 K was a median 1.0 times the measured one, and 0.7 to 1.6 for eight in ten. Such cells' Young's moduli average about a fifth under the measured ones, so the speeds are probably a tenth low.", "longitudinal_and_transverse_speeds_km_per_s": [7.36, 4.21], "at_300_k_w_per_m_k": 1.3, "at_high_temperature_w_per_m_k": 1.7}, "thermodynamics": {"method": "Our harmonic sums over the same r²SCAN+rVV10 modes of our DFT code, at constant volume.", "known_error": "They weren't checked against measurements. They leave out anharmonicity, expansion, the glass transition and the configurational entropy.", "heat_capacity_j_per_g_k": {"100 K": 0.249, "150 K": 0.415, "200 K": 0.556, "250 K": 0.672, "300 K": 0.767, "400 K": 0.907, "500 K": 0.998, "600 K": 1.06}, "vibrational_entropy_at_300_k_j_per_k_and_mole_of_atoms": 13.6, "zero_point_energy_mev_per_atom": 98.2}, "vibrations": {"method": "Our sums over the same harmonic r²SCAN+rVV10 modes and Allen–Feldman diffusivities of our DFT code, with the cells pooled. A participation ratio is 1 where all atoms share a mode's energy equally.", "known_error": "They weren't checked against measurements. In four cells of various glasses, VASP's wavenumbers agreed within about 5 cm⁻¹ (root mean square). So small a cell describes the lowest band poorly, and overstates a localised mode's participation ratio.", "columns": ["per cent of the modes", "their mean diffusivity in mm²/s", "per cent of the conductivity at 300 K", "their mean participation ratio at Γ", "per cent of the infrared intensity at Γ, by the Born charges of every cell"], "by_wavenumber_per_cm": {"0 to 100": [3.4, 1.112, 11.3, 0.37, 0.3], "100 to 200": [12.1, 0.744, 26.4, 0.44, 1.8], "200 to 300": [14.0, 0.613, 23.3, 0.44, 3.3], "300 to 400": [13.6, 0.52, 17.2, 0.48, 5.5], "400 to 500": [12.4, 0.411, 10.8, 0.47, 10.0], "500 to 600": [8.8, 0.314, 4.9, 0.38, 7.6], "600 to 700": [6.1, 0.244, 2.2, 0.32, 4.8], "700 to 800": [6.2, 0.199, 1.4, 0.26, 7.1], "800 to 900": [4.8, 0.133, 0.6, 0.15, 12.6], "900 to 1000": [7.2, 0.17, 0.8, 0.16, 22.1], "1000 to 1100": [6.4, 0.218, 0.7, 0.17, 15.1], "1100 to 1200": [4.0, 0.257, 0.4, 0.12, 7.9], "1200 to 1300": [1.0, 0.129, 0.0, 0.04, 2.0]}}, "dielectric_response": {"method": "Perturbation theory in r²SCAN+rVV10 by our DFT code, on a shifted 2×2×2 mesh, with the ions' part from the harmonic modes at Γ. One soft mode can dominate that part in a cell, so these are medians over every cell.", "known_error": "These weren't themselves checked against measurements. In 356 oxide cells both constants were a median 2% above those of a method in VASP, whose static constant erred by about 25% against measured oxides. That one was 1.6 to 1.8 times too high for five of nine films with much La or Zr, and only 0.4 to 0.6 of the four highest measured constants, those of Nb₂O₅, SrTa₂O₆, LaLuO₃ and a bismuth borate.", "electronic_dielectric_constant": 2.85, "static_dielectric_constant": 7.17, "mean_born_charges_e": {"Mg": 2.05, "N": -2.1, "O": -1.8, "Si": 3.16}}, "run_times": ["r²SCAN+rVV10 relaxation, perturbation theory with a field and Allen–Feldman sums in our DFT code, 6 runs (95 to 105 atoms): 348 to 608 s each on 16 vCPUs (AMD EPYC)."]}